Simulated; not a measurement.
{"formula": "LiFePO4", "space_group": "Pnma", "property": "relaxed structure and ground state", "method": {"name": "r²SCANh", "program": "dft", "in_general": "The crystal is relaxed with density functional theory in a plane-wave PAW code, using r²SCANh, a hybrid of r²SCAN with a tenth of exact exchange, with spin. DFT starts from a learned potential's guess (PET-MAD or PET-OMat) where that lies near the starting structure, and from the starting structure too where the guess goes far. A few collinear magnetic orders are tried wherever a moment survives, and the relaxation keeps the starting symmetry unless such an order lowers it. All this is at 0 K, for perfectly ordered crystals, without zero-point energy, spin–orbit coupling, a Hubbard U or long-range dispersion forces. Here r²SCAN relaxes each crystal first and searches its magnetic orders. r²SCANh then relaxes it again on a coarser k-mesh, and its energy is corrected to the usual mesh by the change that r²SCAN shows between the two. That leaves an error of about 2 meV per atom in an insulator, and up to 20 in a metal. Where both functionals give a crystal no moments and a gap of over 0.15 eV, and r²SCAN shows that the coarser mesh displaces its structure, that is corrected in the same way."}, "values": {"volume_Å3_per_atom": 10.24, "density_g_per_cm3": 3.66, "formation_energy_eV_per_atom": -2.322, "band_gap_eV": 3.02, "least_direct_gap_eV": 3.06, "magnetic_order": "antiferromagnetic", "net_spin_moment_μB_per_formula_unit": 0.0, "largest_atomic_spin_moment_μB": 3.44}, "structure": {"cell": {"a": 10.269, "b": 5.982, "c": 4.667}, "sites": [["Li", "4a", 0, 0, 0], ["Fe", "4c", 0.2184, 0.25, 0.4729], ["P", "4c", 0.4056, 0.25, 0.919], ["O", "4c", 0.0435, 0.25, 0.7085], ["O", "4c", 0.405, 0.25, 0.2445], ["O", "8d", 0.166, 0.5458, 0.2868]], "relaxed_in": "r²SCANh", "starting_structure": "a measured one from the Crystallography Open Database", "before_relaxation": {"space_group": "Pnma", "cell": {"a": 10.336, "b": 6.006, "c": 4.693}, "sites": [["Li", "4a", 0, 0, 0], ["Fe", "4c", 0.2178, 0.25, 0.4749], ["P", "4c", 0.4051, 0.25, 0.9184], ["O", "4c", 0.0426, 0.25, 0.7055], ["O", "4c", 0.4029, 0.25, 0.2431], ["O", "8d", 0.1657, 0.5468, 0.285]]}}, "measured": ["Measured at 293 K: a = 10.336 Å, b = 6.006 Å and c = 4.693 Å (Janssen et al., Chemistry of Materials, 2013; COD 4001845). The relaxed volume is 1.6% smaller. In the measured cell, the relaxed fractional coordinates put every atom within 0.03 Å of its measured place."], "notes_on_the_results": {"notes": ["Relaxed LiFePO₄: space group Pnma, 28 atoms in the primitive cell, 10.24 Å³ per atom, 3.66 g/cm³", "Neighbours: Li has 6 O (2 at 2.07, 2 at 2.15 and 2 at 2.18 Å) [LiO₆ octahedron, angles 71 to 109°]. Fe has 6 O at 2.04 to 2.25 Å [FeO₆ octahedron, angles 66 to 120°]. P has 4 O (1 at 1.52, 1 at 1.54 and 2 at 1.55 Å). O1 has 1 P at 1.54 Å, 2 Li at 2.07 Å and 1 Fe at 2.11 Å. O2 has 1 P at 1.52 Å, 2 Li at 2.15 Å and 1 Fe at 2.19 Å. O3 has 1 P at 1.55 Å, 2 Fe at 2.04 and 2.25 Å and 1 Li at 2.18 Å. The shortest Li–Li distance is 2.99 Å, Li–Fe 3.26 Å and Fe–Fe 3.85 Å.", "Formation energy: −2.322 eV per atom, from bcc Li (space group Im-3m), ferromagnetic bcc Fe (space group Im-3m), black P (space group Cmce; measured enthalpies usually start from red P or else from white P, which lies higher) and O₂ molecules.", "Magnetism: antiferromagnetic, with no net moment. Spins are opposed in all of the Fe–Fe pairs at 3.85 Å and in none at 4.67 Å. The spins form alternating (010) layers, 3.0 Å apart. The moments within atomic spheres, whose radii are about 0.4 of each atom's shortest bond and so grow with it, are Fe ±3.44 μB. r²SCAN searched the magnetic orders from 14 collinear starts, and its best with opposed spins was then relaxed in r²SCANh, as were parallel spins. In r²SCANh it lies 15.6 meV per Fe below them. In r²SCAN itself, the best order with opposed spins lies 20 meV per Fe below parallel spins.", "r²SCAN had relaxed the crystal to 10.29 Å³ per atom.", "Band gap (r²SCANh): 3.02 eV, indirect, from the zone-boundary point k = (0, 0.5, 0.5) to Γ. The least direct gap is 3.06 eV, at Γ. On this structure r²SCAN's gap is 1.35 eV, from the zone-boundary point k = (0, 0.5, 0.5) to a point near k = (0, 0, 0.28), and its least direct gap is 1.36 eV. Here k is in the reciprocal axes of the conventional cell."]}, "run_times": {"this_calculation": ["The learned potential PET-OMat, first guess at the structure, which DFT may not use (28 atoms): 9 s on 4 vCPUs (Intel Xeon).", "r²SCAN single point, 13 runs (28 atoms): from 8 s (24 k-points, light settings) to 57 s (16 k-points, spin-polarised) on 4 vCPUs, summing to 7.5 min.", "r²SCAN single point, 12 runs (spin-polarised): from 12 s to 55 s (both of those: 56 atoms, 12 k-points, light settings) on 16 vCPUs, summing to 4.9 min.", "r²SCAN relaxation (28 atoms, 36 k-points, spin-polarised, 8 steps): 49 s on 16 vCPUs (AMD EPYC).", "r²SCANh single point, 4 runs (28 atoms, 16 k-points, spin-polarised): 1.8 to 5.7 min each on 16 vCPUs, summing to 12 min.", "PBEsol+U single point, 4 runs (28 atoms, 12 k-points, spin-polarised): 13 to 76 s each on 4 vCPUs, summing to 2.7 min.", "PBEsol+U search for the lowest filling of the orbitals, 2 runs (28 atoms, 12 k-points, spin-polarised, light settings): 46 to 84 s each on 4 vCPUs.", "r²SCANh relaxation, 2 runs (28 atoms, 16 k-points, spin-polarised, 5 steps): 7.3 to 12 min each on 16 vCPUs.", "r²SCAN single point with band energies, 2 runs (28 atoms, 140 k-points, spin-polarised): 41 s (bands at 20 k-points) and 54 s (bands at 74 k-points) on 16 vCPUs (AMD EPYC).", "r²SCANh single point with band energies (28 atoms, 30 k-points, bands at 4 k-points, spin-polarised): 2.9 min on 16 vCPUs (AMD EPYC).", "Together these used 12 vCPU-hours."]}}